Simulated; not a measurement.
{"formula": "CaWO4", "space_group": "I4_1/a", "property": "the electronic and static permittivities, Born charges and optical vibrations at Γ", "method": {"name": "the dielectric response, starting from the crystal as relaxed in PBE+D3", "program": "our DFT code", "run_in": "PBE+D3", "as_run": ["Our DFT code calculated the response to a field and the vibrations at Γ by perturbation theory in PBE+D3, for the relaxed crystal."], "by_quantity": ["birefringence: PBE+D3, of the electrons alone, at long wavelengths; in size", "refractive index: PBE+D3, of the electrons alone, at long wavelengths"], "in_general": "Perturbation theory gives the electronic permittivity and, except in most magnets, the Born charges. Where it can't take the ground state's functional, another stands in. Harmonic vibrations give the ions' part. Against measurements, r²SCAN's electronic permittivity was typically 5% off (HSE06's 2%), at worst 31% high or 66% low, and the top frequency 3%. Across 120 crystals, r²SCAN's static permittivity was typically 4% off below 20, and 21% above. Our DFT code gives the electrons' response and force constants. A repeat uses VASP. Our own scripts take slopes where runs give only forces or Berry phases, impose symmetry and sum rules, find the modes, and apply Gonze and Lee's formulas."}, "notes": ["Our DFT code calculated the response to a field and the vibrations at Γ by perturbation theory in PBE+D3, for the relaxed crystal."], "structure": {"origin_choice": 2, "cell": {"a": 5.255, "c": 11.384}, "sites": [["Ca", "4a", 0, 0.25, 0.125], ["W", "4b", 0, 0.25, 0.625], ["O", "16f", 0.1531, 0.0072, 0.7111]], "relaxed_in": "PBE+D3", "starting_structure": "a measured one from the Crystallography Open Database"}, "values": {"electronic_permittivity": 3.82, "static_permittivity": 11.1, "refractive_index": 1.954, "birefringence": 0.017, "lowest_optical_vibration_at_Γ_in_cm⁻¹": 82, "highest_vibration_at_Γ_without_the_longitudinal_shift_in_cm⁻¹": 899, "highest_vibration_at_Γ_with_the_longitudinal_shift_in_cm⁻¹": 899}, "notes_on_the_results": {"notes": ["Electronic permittivity ε∞, with the ions held: 3.80 in the plane of a and b and 3.86 along c, with a mean of 3.82. Well below the gap and above the vibrations, the mean gives a refractive index of 1.954, and the birefringence is 0.017, with the higher index for a field along c.", "Born charges in e, as means over directions: Ca +2.87, W +4.50, O −1.84 (principal values −3.20, −1.23 and −1.09).", "Static permittivity, with the ions free and the cell held: 11.7 in the plane of a and b and 9.97 along c, with a mean of 11.1. Of the 7.33 that the ions add to the mean, 3.10 comes from the vibration at 192 cm⁻¹ (kinetic energy 83% Ca and 11% W), 1.48 from that at 230 cm⁻¹ (75% O and 23% Ca) and 0.78 from that at 294 cm⁻¹ (90% O). The lowest vibration that adds 0.1 or more is at 139 cm⁻¹ (95% O), and adds 0.77. The polar vibrations' mean frequency, weighted by what each adds and taken over inverse squares, is 209 cm⁻¹.", "Optical vibrations at Γ, without the longitudinal shift, run from 82 to 899 cm⁻¹, and number 33. The lowest one's kinetic energy is 84% W and 14% O, and the highest one's 100% O. With the field that a long polar wave brings, the polar vibrations reach 878 cm⁻¹ at most, so the highest frequency is still the 899 of one that isn't polar."]}, "run_times": {"this_calculation": ["Our DFT code, PBE+D3 DFPT Γ-point phonons, permittivity and Born charges with their ground state (12 atoms, 75 k-points): 72 s on 16 vCPUs (Intel Xeon)."]}}